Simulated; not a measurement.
{"film": "amorphous In–Ga oxide (In:Ga = 2:1)", "defect": "a proton", "series": "Protons in whole cells of amorphous In–Ga–Zn oxides, from film to film", "method": "Plane-wave PAW DFT in our DFT code, at the one k-point (¼, ¼, ¼) and at the film's own fixed lattice. r²SCAN found the structures, with the middle of a smooth cutoff at 330 eV in the searches and then at 540 eV. HSE06, DD-PBE0 and HISS are single points at those structures, at 510 eV. DD-PBE0 has 1/ε∞ = 0.259 of exact exchange, by the film's calculated ε∞, and HISS is a double range-separated hybrid. An even number of electrons was relaxed without spin, and then tested for a lower magnetic state in r²SCAN, but not in the hybrids. \"HSE06, relaxed\" has each structure converged again in HSE06. The search alone was at the k-point (½, ½, ½). A site is named by the metals about its O in the perfect film. The proton was relaxed from three starts on every O, and from more on the lower ones, with no anneal of the film. The hydride was relaxed in holes throughout the cell, and again about the lowest. A minimum or a hop wasn't kept if its atoms that move over 0.5 Å are 20 or more, and form a chain across the cell, and so join their own images. A glass can relax for good when it's disturbed. So at low or limiting minima the defect was undone and the film relaxed, and any gain of over 0.05 eV was added back there, and at each minimum that is nearer to that film than to the first. That test can miss a gain, so a low site may still owe some of its depth to one. It can also find a gain that a form hadn't taken, which puts that form too high. At −1, H was also searched throughout the cell as a hydroxyl beside two electrons that metals trap, mostly by drawing two metals together as the O between them made way. That search was at (¼, ¼, ¼), and passed over any form whose undoing left the glass itself lower. Each such form has its own correction for images. It had no hops, so how fast it arises is unknown. Hops between those minima were then tried in rounds, the likeliest to carry the flow first, by nudged elastic bands or from guessed saddles, and each saddle was converged and relaxed down both sides. It gets the lesser of their gains, and lies no lower than either. A converged elastic band also joins its own ends, at its top, and a low one that failed to was run longer, with twice the images. A band can step over a narrow saddle or a gain, or pass through a minimum or a hop that spans the cell, and so may join its ends too low. The search paired only minima whose O lie within 3.5 Å in the perfect film, and tried at most two hops between two O. But the film can shift two O together, so a last stage also allowed pairs whose O lie further apart, and any hop that was guessed to be low. It tried those that were likely to lower the way across, in up to six rounds. The long-range barrier is the top of the lowest way that was found from a site to its own periodic image, over the cell's lowest site, without the zero-point energy. The diffusivity D is that of one defect in equilibrium on the whole periodic network, as the mean of three axes. The search aims at the lowest way in any direction, so D is often that of one channel, which repeats from cell to cell. Rates are from harmonic transition-state theory with quantum modes and no thermal expansion, times Skodje and Truhlar's tunnelling factor for a parabolic barrier. A prefactor is one saddle's rate divided by exp(−barrier/kT), so it includes the zero-point energy, which the barrier leaves out. Every method's rate has r²SCAN's prefactor, in which any other mode within 15 cm⁻¹ of zero counts as 15. The modes are the whole cell's, at the search's settings. A site's share of the time includes its vibrations' free energy, and a rate from the lowest site counts only for that site's share. Only the sites and saddles that matter most were converged at 540 eV, and have their own hybrids and modes. The rest keep the search's energies, moved as those moved on average, though a hybrid can reorder them by a few tenths of an eV. A linear fit of ours, of the hybrids' energies to interatomic distances, then picked any further minima of charge +1 that a hybrid might put under the lowest, and up to three of those were converged too. One was passed over if it lay in another relaxed film, or if its own or a neighbour's undoing showed a gain in r²SCAN, or by that fit one of over half its depth in a hybrid. No value is the fit's. It also picked saddles to converge, where their assumed heights made a hybrid's way across seem too low or too high. A step's free energy is never taken as lower than that of either end. Where unconverged minima more than halved D in that way, the weightiest were converged too. A missed hop would make D too low, and a missed deeper site too high. A real film also has rarer and deeper sites than one cell, and other defects that trap, so fewer defects should move more slowly there. A formation energy has the Fermi level at the same method's conduction edge, with the atoms at rest, counts O from ½O₂ and H from ½H₂, and has Kumagai and Oba's correction for a charge's images, as the mean over the cell's converged structures at that charge. The level is the Fermi level at which the lowest forms that were found at the two charges tie, wherever they lie in the cell. It's counted from that edge, so one in the gap is negative. D at the edge is for the Fermi level at the conduction edge, if the proton freely becomes the cell's lowest hydride or, where that was searched, its lowest hydroxyl beside two trapped electrons, which are assumed not to move. It counts H's own three modes in each. A hydride can in fact hop, which may raise it by several decades where the (+1/−1) level is in the gap, while a lower form at −1 would lower it. In, Ga and Zn count as bonded to O within 2.65, 2.35 and 2.5 Å, and to H within 2.45, 2.2 and 2.25. A bond to O is broken or made if it passes that by 0.15 Å on both sides.", "film's_making": "The film is modelled by 8 cubic, periodic and stoichiometric cells of 180 atoms, with no surface and no hydrogen of their own. A learned potential cooled each from a melt, at 10 K/ps from 1,900 to 700 K, at no pressure. r²SCAN relaxed the cells to zero pressure, though a cube keeps a shear stress of about 1 GPa, and aged them: it put a vacancy (neutral, and +2) or a proton at each O, or a hydride beside each metal atom, relaxed, undid that and relaxed again, and kept any form that was over 0.04 eV lower with no O–O or metal–metal bond. A wider search can still find lower ones. A sputtered or ALD film isn't made so, and its structure may differ.", "known_errors": "In six cells of different compositions, r²SCAN's search went on with more starts at every O and about 70% more hops, but within its limits on which minima it pairs. That moved the barrier by at most 0.04 eV (3%), and D at 300 °C by at most 0.4 of a decade. An anneal by a learned potential, of 32 ps at up to 900 K, then led to a deeper site in two, by 0.12 and 0.18 eV (9 and 15% of the barrier, and about a decade in D), or in all six, by up to 0.5, if changes that span the cell count. In 14 cells the lowest site and the two weightiest saddles were converged again in a cell eight times as large, in r²SCAN at the lower cutoff and with no new search. The heights of 27 saddles moved by 0.12 eV (root mean square; 9% of the mean barrier), and by up to 0.3, while 1 didn't converge. None of those cells was of lowered density. Some of a site's depth in a hybrid may be a gain of the film's that r²SCAN lacks. The remaining tests were of single hops in such films. At the full cutoff and with opposite finite differences, 12 hops' r²SCAN prefactors moved by 0.08 of a decade (root mean square; 20%), but the harmonic approximation itself wasn't tested. At the same structures, 31 r²SCAN barriers differed in VASP by 0.05 eV (root mean square; 6%). Against the RPA at the same structures, 36 barriers of defects with H were on average 12% lower in r²SCAN, and 7 to 8% in HSE06 and DD-PBE0, while HISS's scattered by 12%. For 24 of bare vacancies, the root mean square difference was 5% in HSE06 and DD-PBE0, 10% in r²SCAN and 14% in HISS.", "lab_check": "For H⁺ in crystalline In₂O₃, HSE06's diffusivity at 450 °C was 6 times the measured one, within our bar of 30 times, but its activation energy was 44% (0.21 eV) too high, which misses our bar of 25%. In amorphous InGaZnO₄, HSE06's diffusivity (a geometric mean of eight cells) was off from four measured ones by a factor of 12 (from the logarithms' root mean square), within the bar of 30, being about 12 times too low at 100 °C and 19 times too high at 400. Its activation energy was 54% (0.44 eV) over the slope through those four, which misses the bar of 25%, and the other methods' were 46 to 68% over. The search was widened after the first comparison, in which HSE06 had a factor of 14 and 61%. The four are from one study, by way of a later paper's figure, of films rich in H whose ratio we took to be 1:1:1, and don't lie on one line: deuterium's slope up to 200 °C is 0.89 eV, and H's from 300 °C is 1.29. In crystalline ZnO, where we set no bar as measured slopes disagree, HSE06's diffusivity at 300 °C was about 85 times two measured ones, which traps may lower. Models of films' anneals and transistors' drift that were built on like calculations have missed their tests against measurements.", "cell": {"name": "cell 4", "atoms": "In48 Ga24 O108", "side_Å": 13.19, "film's_density_g/cm³": 6.44, "defects_per_cm³": "4e+20"}, "search": "480 relaxations and 379 tried hops (19 of them in the last stage) gave 311 minima and 298 saddles that were kept. Of those, 7 sites and 16 tops were converged at 540 eV and kept, which in r²SCAN at 300 °C have 98% of the defect's time and 85% of the resistance. The main ones are given.", "lowest_sites": [{"site": "O 137 (In3)", "hydrogen": [{"nearest_O_Å": 0.982, "next_O_Å": 2.07, "between_those_O_Å": 3.01, "nearest_O's_metals": "In at 2.19 Å (5 O), In at 2.26 Å (5 O)", "Bader_charge_e": 0.61}], "film's_change": {"furthest_move": "O by 0.28 Å"}, "over_the_lowest_eV": {"r²SCAN": 0.0, "HSE06": 0.0, "DD-PBE0": 0.0, "HISS": 0.01, "HSE06, relaxed": 0.0}, "share_of_the_defect's_time_in_r²SCAN": {"100 °C": "97%", "400 °C": "79%"}}, {"site": "O 146 (InGa2)", "hydrogen": [{"nearest_O_Å": 1.023, "next_O_Å": 1.49, "between_those_O_Å": 2.5, "nearest_O's_metals": "Ga at 1.99 Å (5 O), Ga at 2.01 Å (6 O), In at 2.31 Å (6 O)", "Bader_charge_e": 0.63}], "film's_change": {"furthest_move": "Ga by 0.62 Å", "move_over_0.5_Å": "1 Ga", "bonds_broken": "1 In–O and 1 Ga–O", "bonds_made": "1 In–O and 1 Ga–O"}, "over_the_lowest_eV": {"r²SCAN": 0.11, "HSE06": 0.07, "DD-PBE0": 0.06, "HISS": 0.02, "HSE06, relaxed": 0.06}, "share_of_the_defect's_time_in_r²SCAN": {"100 °C": "0%", "400 °C": "1%"}}, {"site": "O 79 (In2Ga)", "hydrogen": [{"nearest_O_Å": 0.983, "next_O_Å": 1.88, "between_those_O_Å": 2.77, "nearest_O's_metals": "Ga at 1.91 Å (5 O), In at 2.22 Å (7 O)", "Bader_charge_e": 0.62}], "film's_change": {"furthest_move": "In by 1.27 Å", "move_over_0.5_Å": "1 In", "bonds_broken": "2 In–O", "bonds_made": "2 In–O"}, "over_the_lowest_eV": {"r²SCAN": 0.13, "HSE06": 0.05, "DD-PBE0": 0.05, "HISS": 0.0, "HSE06, relaxed": 0.02}, "share_of_the_defect's_time_in_r²SCAN": {"100 °C": "0%", "400 °C": "1%"}}], "lowest_way_across_in_r²SCAN": {"steps": 19, "sites": "O 87 (In2Ga), O 178 (InGa2), O 176 (InGa2), O 155 (In2Ga2), O 79 (In2Ga), O 121 (In4), O 107 (In3), O 137 (In3), O 99 (In2Ga), O 117 (In3), O 150 (In2Ga), O 97 (In2Ga), O 87 (In2Ga)"}, "limiting_steps": [{"step": "the proton turns on its O", "top": "a saddle", "sites": ["InGa2"], "H_moves_Å": 2.47, "film's_change": {"furthest_move": "In by 0.49 Å", "bonds_broken": "1 In–O", "bonds_made": "1 In–O"}, "hydrogen": [{"nearest_O_Å": 0.966, "next_O_Å": 1.99, "between_those_O_Å": 2.83, "nearest_O's_metals": "Ga at 1.93 Å (5 O), In at 2.17 Å (5 O)", "Bader_charge_e": 0.58}], "atoms_within_3.5_Å_of_the_moving_H_xyz": "H 0.00 0.00 0.00; O 0.20 -0.60 -0.73; O -0.44 1.88 0.46; Ga -1.97 1.04 -0.25; O -1.10 -0.15 2.25; In 2.32 -1.02 -0.49; Ga -1.05 -1.16 -2.08; In 0.27 1.45 2.38; O -2.63 -0.71 -0.68; O 2.72 0.11 1.18; O 0.66 2.26 -2.20; Ga -1.00 -1.96 2.61; O -1.09 -3.05 1.09; O -2.34 1.68 -1.91; O 0.34 -0.70 -3.37", "imaginary_wavenumber_cm⁻¹": 529, "over_the_lowest_site_eV": {"r²SCAN": 1.13, "HSE06": 1.01, "DD-PBE0": 1.0, "HISS": 0.87, "HSE06, relaxed": 0.99}, "prefactor_from_r²SCAN's_lowest_site_THz": {"100 °C": 0.26, "200 °C": 0.31, "300 °C": 0.35, "400 °C": 0.37}, "share_of_the_network's_resistance_in_r²SCAN": {"100 °C": "44%", "400 °C": "24%"}}, {"step": "the proton turns on its O", "top": "a saddle", "sites": ["In4"], "H_moves_Å": 1.74, "film's_change": {"furthest_move": "O by 0.72 Å", "move_over_0.5_Å": "1 O", "bonds_made": "1 In–O"}, "hydrogen": [{"nearest_O_Å": 0.974, "next_O_Å": 1.91, "between_those_O_Å": 2.63, "nearest_O's_metals": "In at 2.19 Å (6 O), In at 2.26 Å (5 O), In at 2.65 Å (6 O)", "Bader_charge_e": 0.59}], "atoms_within_3.5_Å_of_the_moving_H_xyz": "H 0.00 0.00 0.00; O -0.56 -0.35 0.71; O 0.20 -0.64 -1.79; In 1.29 -1.85 -0.47; In -2.01 1.38 0.59; O 2.84 -0.34 0.02; In -0.36 -0.24 2.89; Ga 0.98 0.62 -2.93; Ga -1.20 -1.82 -2.37; O -1.67 1.40 2.59; O -1.28 3.11 -0.40; O 1.96 -0.26 2.78; In -2.36 -2.28 0.99; O 2.08 1.82 -2.08", "imaginary_wavenumber_cm⁻¹": 349, "over_the_lowest_site_eV": {"r²SCAN": 1.29, "HSE06": 1.24, "DD-PBE0": 1.24, "HISS": 1.22, "HSE06, relaxed": 1.22}, "prefactor_from_r²SCAN's_lowest_site_THz": {"100 °C": 4.1, "200 °C": 4.1, "300 °C": 4.2, "400 °C": 4.2}, "share_of_the_network's_resistance_in_r²SCAN": {"100 °C": "10%", "400 °C": "15%"}}, {"step": "the proton moves to another O", "top": "a saddle", "sites": ["In2Ga", "In2Ga"], "H_moves_Å": 1.09, "film's_change": {"furthest_move": "In by 0.67 Å", "move_over_0.5_Å": "2 In and 1 O", "bonds_broken": "3 In–O", "bonds_made": "4 In–O"}, "hydrogen": [{"nearest_O_Å": 1.167, "next_O_Å": 1.3, "between_those_O_Å": 2.41, "nearest_O's_metals": "Ga at 1.88 Å (5 O), In at 2.11 Å (5 O), In at 2.33 Å (5 O)", "Bader_charge_e": 0.6}], "atoms_within_3.5_Å_of_the_moving_H_xyz": "H 0.00 0.00 0.00; O 1.01 0.48 -0.32; O -1.29 -0.16 -0.03; In -0.86 1.39 -1.37; Ga -1.16 -1.03 1.74; O 0.06 0.44 2.33; O 0.27 -2.13 1.07; Ga 1.69 -0.79 -1.52; In 1.39 1.90 1.19; O 0.22 0.01 -2.79; Ga -0.72 -2.80 -0.37; O 0.67 -2.36 -1.69; O -0.50 2.81 1.20", "over_the_lowest_site_eV": {"r²SCAN": 1.33, "HSE06": 1.3, "DD-PBE0": 1.31, "HISS": 1.35, "HSE06, relaxed": 1.26}, "share_of_the_network's_resistance_in_r²SCAN": {"100 °C": "12%", "400 °C": "5%"}}, {"step": "the proton moves to another O", "top": "a saddle", "sites": ["In2Ga", "In2Ga"], "H_moves_Å": 2.12, "film's_change": {"furthest_move": "In by 1.04 Å", "move_over_0.5_Å": "1 In", "bonds_broken": "1 In–O", "bonds_made": "1 In–O"}, "hydrogen": [{"nearest_O_Å": 1.117, "next_O_Å": 1.33, "between_those_O_Å": 2.41, "nearest_O's_metals": "Ga at 1.87 Å (4 O), In at 2.17 Å (5 O), In at 2.51 Å (6 O)", "Bader_charge_e": 0.62}], "atoms_within_3.5_Å_of_the_moving_H_xyz": "H 0.00 0.00 0.00; O -0.30 1.04 -0.27; O 0.21 -1.08 0.75; In -2.04 -0.24 1.00; Ga 1.41 1.80 -0.11; In 0.90 -0.35 2.54; O -0.12 -2.31 -1.49; Ga 1.04 -2.64 -0.03; O 1.80 1.55 1.69; O -1.04 0.67 2.68; In -1.89 2.42 -0.79; O 0.93 0.04 -3.04; O 2.84 1.09 -0.95; O -3.16 -0.15 -0.79", "imaginary_wavenumber_cm⁻¹": 266, "over_the_lowest_site_eV": {"r²SCAN": 1.25, "HSE06": 1.23, "DD-PBE0": 1.24, "HISS": 1.27, "HSE06, relaxed": 1.22}, "prefactor_from_r²SCAN's_lowest_site_THz": {"100 °C": 12.0, "200 °C": 7.1, "300 °C": 5.1, "400 °C": 4.0}, "share_of_the_network's_resistance_in_r²SCAN": {"100 °C": "12%", "400 °C": "5%"}, "sets_the_barrier_in": ["r²SCAN"]}, {"step": "the proton turns on its O", "top": "a saddle", "sites": ["In3Ga"], "H_moves_Å": 2.35, "film's_change": {"furthest_move": "O by 0.38 Å", "bonds_broken": "1 In–O"}, "hydrogen": [{"nearest_O_Å": 0.965, "next_O_Å": 2.17, "between_those_O_Å": 2.83, "nearest_O's_metals": "Ga at 1.97 Å (5 O), In at 2.17 Å (6 O)", "Bader_charge_e": 0.56}], "atoms_within_3.5_Å_of_the_moving_H_xyz": "H 0.00 0.00 0.00; O 0.46 -0.82 -0.21; O 0.56 1.38 1.58; O -2.05 0.70 -0.26; In -1.35 0.43 1.73; In 1.29 -0.02 -2.05; Ga 1.68 -1.26 1.28; O 0.01 -0.91 2.69; Ga -1.43 2.13 -1.32; O -0.45 1.22 -2.59; O 3.06 -0.82 -0.02; O 2.53 1.51 -1.20; In -1.42 -2.43 -1.58; In 1.50 2.87 0.42; O -0.06 -1.40 -3.01; O -0.72 -3.27 0.22; O -0.37 3.37 -0.48", "imaginary_wavenumber_cm⁻¹": 494, "over_the_lowest_site_eV": {"r²SCAN": 1.43, "HSE06": 1.28, "DD-PBE0": 1.28, "HISS": 1.21, "HSE06, relaxed": 1.22}, "prefactor_from_r²SCAN's_lowest_site_THz": {"100 °C": 1.7, "200 °C": 2.0, "300 °C": 2.2, "400 °C": 2.3}, "share_of_the_network's_resistance_in_r²SCAN": {"100 °C": "0%", "400 °C": "2%"}, "sets_the_barrier_in": ["HISS", "HSE06, relaxed"]}, {"step": "the proton moves to another O", "top": "a saddle", "sites": ["In2Ga", "In2Ga"], "H_moves_Å": 2.81, "film's_change": {"furthest_move": "O by 0.31 Å"}, "hydrogen": [{"nearest_O_Å": 1.188, "next_O_Å": 1.27, "between_those_O_Å": 2.35, "nearest_O's_metals": "Ga at 1.86 Å (4 O), In at 2.25 Å (5 O), In at 2.36 Å (6 O)", "Bader_charge_e": 0.61}], "atoms_within_3.5_Å_of_the_moving_H_xyz": "H 0.00 0.00 0.00; O 0.74 0.76 0.54; O -0.69 -0.25 -1.04; In 0.96 0.84 -1.70; Ga -0.63 1.59 1.49; Ga -1.13 -1.92 -1.34; O 0.87 -2.39 0.61; O -2.31 0.90 1.37; O -2.13 -2.37 0.19; O -1.26 -1.61 2.50; O 3.08 0.33 -1.11; In 3.07 0.92 0.91; O 0.18 2.70 -1.97; Ga -0.68 -3.05 1.53", "imaginary_wavenumber_cm⁻¹": 1008, "over_the_lowest_site_eV": {"r²SCAN": 1.22, "HSE06": 1.23, "DD-PBE0": 1.24, "HISS": 1.34, "HSE06, relaxed": 1.24}, "prefactor_from_r²SCAN's_lowest_site_THz": {"100 °C": 320.0, "200 °C": 120.0, "300 °C": 70.0, "400 °C": 49.0}, "share_of_the_network's_resistance_in_r²SCAN": {"100 °C": "0%", "400 °C": "1%"}, "sets_the_barrier_in": ["HSE06", "DD-PBE0"]}], "long-range_barrier_eV": {"r²SCAN": 1.25, "HSE06": 1.23, "DD-PBE0": 1.24, "HISS": 1.21, "HSE06, relaxed": 1.22}, "its_range_across_methods": {"eV": 0.04, "percent_of_their_mean": 3}, "that_barrier_plus_the_lowest_site's_formation_energy_eV": {"r²SCAN": -0.11, "HSE06": 0.06, "DD-PBE0": 0.4, "HISS": 0.41, "HSE06, relaxed": 0.11}, "level_(+1/−1)_between_the_lowest_forms,_with_H⁻_alone_at_−1,_from_the_conduction_edge_eV": {"r²SCAN": 1.08, "HSE06": 0.88, "DD-PBE0": 0.54, "HISS": 0.45, "HSE06, relaxed": 0.83}, "that_level_with_the_lower_of_H⁻_and_a_hydroxyl_beside_two_trapped_electrons_eV": {"r²SCAN": 0.93, "HSE06": 0.7, "DD-PBE0": 0.37, "HISS": 0.34, "HSE06, relaxed": 0.64}, "methods_agree_on_that_one's_sign": true, "note_on_it": "In r²SCAN it rests on a shallow trap, whose electrons the band may take in a larger cell.", "diffusivity": {"100 °C": {"log10_of_D_in_cm²/s": {"r²SCAN": -18.3, "HSE06": -17.3, "DD-PBE0": -17.3, "HISS": -17.7, "HSE06, relaxed": -17.1}, "range_in_decades": 1.2, "log10_of_D_at_the_edge": "the same", "proton's_over_deuteron's_in_r²SCAN": 2.0}, "200 °C": {"log10_of_D_in_cm²/s": {"r²SCAN": -14.9, "HSE06": -14.2, "DD-PBE0": -14.2, "HISS": -14.4, "HSE06, relaxed": -14.0}, "range_in_decades": 1.0, "log10_of_D_at_the_edge": "the same", "proton's_over_deuteron's_in_r²SCAN": 1.8}, "300 °C": {"log10_of_D_in_cm²/s": {"r²SCAN": -12.7, "HSE06": -12.1, "DD-PBE0": -12.1, "HISS": -12.2, "HSE06, relaxed": -12.0}, "range_in_decades": 0.8, "log10_of_D_at_the_edge": "the same", "proton's_over_deuteron's_in_r²SCAN": 1.7}, "400 °C": {"log10_of_D_in_cm²/s": {"r²SCAN": -11.2, "HSE06": -10.7, "DD-PBE0": -10.7, "HISS": -10.6, "HSE06, relaxed": -10.5}, "range_in_decades": 0.7, "log10_of_D_at_the_edge": "the same", "proton's_over_deuteron's_in_r²SCAN": 1.6}}, "Arrhenius_fit_of_D": {"activation_energy_eV": {"r²SCAN": 1.18, "HSE06": 1.09, "DD-PBE0": 1.09, "HISS": 1.17, "HSE06, relaxed": 1.09}, "log10_of_D0_in_cm²/s": {"r²SCAN": -2.4, "HSE06": -2.5, "DD-PBE0": -2.5, "HISS": -1.9, "HSE06, relaxed": -2.4}}, "notes": ["The defect was undone at 59 minima of charge +1, and the film gained under 0.05 eV at each.", "At 1 of these sites and saddles the modes failed, or didn't suit a minimum or a saddle, so the others' stand in."], "run_times": ["rough r²SCAN relaxations of a search, in our DFT code, 14 runs (180 atoms): 29 to 110 s each on 8 vCPUs (AMD EPYC, Intel Xeon).", "rough r²SCAN searches for saddles, from guesses or nudged elastic bands, with their descents, in our DFT code, 120 runs (181 atoms): 22 to 120 s each on one H200.", "rough r²SCAN relaxations of a search, in our DFT code, 51 runs (180 atoms): 7 to 24 s each on one H200.", "rough r²SCAN searches for saddles, from guesses or nudged elastic bands, with their descents, in our DFT code, 19 runs (181 atoms): 206 to 1,016 s each on 8 vCPUs (AMD EPYC, Intel Xeon).", "r²SCAN relaxation and single point, in our DFT code, 7 runs (181 atoms): 13 to 20 s each on one H200.", "single points in HSE06, DD-PBE0, HISS, with the search for lower states, in our DFT code, 19 runs (181 atoms): 38 to 59 s each on one H200.", "HSE06 relaxation and single point, in our DFT code, 7 runs (181 atoms): 23 to 32 s each on one H200.", "the whole cell's rough r²SCAN force constants, by finite differences, in our DFT code, 19 runs (181 atoms): 140 to 208 s each on one H200.", "r²SCAN saddle search and single point, in our DFT code, 12 runs (181 atoms): 14 to 22 s each on one H200.", "HSE06 saddle search and single point, in our DFT code, 12 runs (181 atoms): 29 to 52 s each on one H200.", "the molecule H₂ in each method, in our DFT code (2 atoms): 61 s on one H200.", "r²SCAN saddle search and single point, in our DFT code, 4 runs (181 atoms): 432 to 1,002 s each on 8 vCPUs (Intel Xeon).", "single points in HSE06, DD-PBE0, HISS, with the search for lower states, in our DFT code, 4 runs (181 atoms): 40 to 55 s each on one H100.", "HSE06 saddle search and single point, in our DFT code, 4 runs (181 atoms): 31 to 60 s each on one H100.", "the whole cell's rough r²SCAN force constants, by finite differences, in our DFT code, 4 runs (181 atoms): 141 to 182 s each on one H100."]}